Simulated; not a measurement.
{"formula": "Ta4Co2N", "space_group": "Fd-3m", "property": "Bader charges", "method": {"name": "r²SCAN, with Bader's analysis of the density", "program": "our DFT code", "known_error": "In our tests on over 100 crystals, our DFT code's and VASP's mean charges of an element differed by 0.01 e in the median, and by about 0.3 e at most, in perchlorates, where our DFT code's match a calculation with all the electrons."}, "notes": ["Sites are numbered by element in the order of the structure's list, and are given only where an element's atoms differ by 0.05 e or more.", "A Bader charge is not an oxidation state: in a salt it's usually smaller, and in an alloy it also counts how the atoms share the space.", "Our own script averages the atoms' charges, and gives any maximum of the density on a bond between two like atoms of a non-metal or metalloid to those atoms.", "Electrons between the atoms, as in an electride, count as an atom's unless the density has a maximum there.", "The values leave out spin–orbit coupling.", "The remaining notes are on the crystal's structure and ground state.", "r²SCAN can give a metal moments that are too large, or that the real one lacks, and can choose the wrong order."], "values": {"mean_charges_e": {"Ta": 0.94, "Co": -0.93, "N": -1.88}, "charges_of_unlike_sites_e": {"Ta1": 0.72, "Ta2": 1.01}, "mean_basin_volumes_Å3": {"Ta": 14.6, "Co": 14.0, "N": 9.9}}, "structure": {"origin_choice": 2, "cell": {"a": 11.552}, "sites": [["Ta", "16c", 0, 0, 0], ["Ta", "48f", 0.4376, 0.125, 0.125], ["Co", "32e", 0.208, 0.208, 0.208], ["N", "16d", 0.5, 0.5, 0.5]], "relaxed_in": "r²SCAN", "starting_structure": "a calculated one from the Materials Project"}, "ground_state": {"method": "r²SCAN", "program": "our DFT code", "energy_above_hull_meV_per_atom": 0, "magnetic_order": "ferromagnetic"}, "run_times": {"this_property": ["Our DFT code, r²SCAN single point with Bader charges (28 atoms, 6×6×6 k-mesh, spin-polarised): 1.7 min on 16 vCPUs (AMD EPYC)."]}}